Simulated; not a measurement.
{"subject": "SiGe with Ga on 3.7% of the Ge sites (8.7×10²⁰ cm⁻³)", "series": ["Dopants on 3.7% of the Ge sites of SiGe (8.7×10²⁰ cm⁻³)", "Ga on Ge in SiGe"], "host": {"name": "SiGe", "space_group": "F-43m", "conventional_vectors_ang": {"a": [5.547, 0.0, 0.0], "b": [0.0, 5.547, 0.0], "c": [0.0, 0.0, 5.547]}, "about": "Its lattice was relaxed beforehand in our DFT code, with r²SCAN. It's an ordered model of an alloy whose real crystals are usually disordered.", "conduction_edge_at": "0.83 of the way from Γ to X", "valence_edge_at": "Γ"}, "cell": {"about": "One neutral dopant in a periodic cell with the undoped lattice, so the dopants form an ordered array, all of them substitutional, with no pairs, clusters or compensating defects. It doesn't show whether so much can be dissolved, or how much of it would be active in a real sample. In particular, one neutral dopant can't form a negative DX centre by taking another's electron.", "formula": "Ge26Si27Ga", "nearest_dopants_apart_ang": 11.8, "vectors_ang": [[0.0, 8.32, 8.32], [8.32, 0.0, 8.32], [8.32, 8.32, 0.0]]}, "structure": {"method": "r²SCAN in VASP 6.6.1 (our patched build), on a k-mesh of 3×3×3, through Γ, with our own optimiser. PBEsol first relaxed 6 starts with no symmetry in a cell of 64 atoms: the dopant on its site, with its neighbours moved out or in, with a bond broken in either of two ways, and shaken. r²SCAN then relaxed the lowest few there, each with the symmetry that it nearly had, and the best once more with no symmetry and a bond stretched. The lowest, and up to three others that might be lower at this concentration, were then relaxed in this cell. A form with less symmetry is taken only if it's lower by about 0.03 eV. In r²SCAN, a dopant whose valence differs from the replaced atom's began with a moment, and unless one is given lost it, or was lower without it. A hybrid's own relaxation, which wasn't run, might trap a carrier that this leaves free.", "site": "Ge site, beside 4 Si", "point_group": "-43m", "keeps_the_site's_symmetry": true, "dopant's_move_ang": 0.0, "bonds_ang": ["Si 2.381", "Si 2.381", "Si 2.381", "Si 2.381"], "the_replaced_atom's_bonds_ang": ["Si 2.402", "Si 2.402", "Si 2.402", "Si 2.402"], "atoms_near_the_dopant_ang": ["Ga 0.000 0.000 0.000", "Si 1.374 -1.374 -1.374", "Si -1.375 1.374 -1.375", "Si -1.375 -1.374 1.375", "Si 1.374 1.374 1.374", "Ge 2.769 2.769 0.014", "Ge -2.769 -2.769 0.014", "Ge 2.769 0.014 2.769", "Ge -0.014 -2.769 2.769", "Ge -2.769 0.014 -2.769", "Ge -0.014 2.769 -2.769", "Ge 0.014 2.769 2.769", "Ge -2.769 -0.014 2.769", "Ge -2.769 2.769 -0.014", "Ge 0.014 -2.769 -2.769", "Ge 2.769 -0.014 -2.769", "Ge 2.769 -2.769 -0.014"]}, "lattice_strain": {"method": "r²SCAN in VASP 6.6.1 (our patched build): the doped cell's stress, less the undoped cell's and corrected for the plane waves' cutoff and the forces left on its atoms, over the host's stiffness. This is the strain that would free the cell, to first order, averaged over the dopant's orientations. It includes the free carriers' own effect. The bands below are at the undoped lattice, and the gap's further change is the undoped host's under this strain, in r²SCAN.", "known_error": "Against measured lattices, for 17 dopants in Si, Ge, diamond, GaAs, GaSb and two oxides, the median error in the strain over the dopants' density was 0.25 Å³, or 9%, with every sign right, which passed our check. In those oxides, Nb's in SrTiO₃ was 1% too large, and Sn's in In₂O₃ 37% too small. It has no layered host.", "mean_linear_strain_percent": 0.017, "linear_strain_over_the_dopants'_density_ang3": 0.2, "gap's_further_change_eV": 0.001}, "bands": {"method": "Each method is a self-consistent run in VASP 6.6.1 (our patched build) on the structure above, with a Gaussian smearing of 0.08 eV and no spin–orbit coupling. Our own script unfolds its orbitals by projecting them on the host's Bloch states. A doped cell's band edge is where most of the weight of the host's edge state has gone, so the dopant's own states may lie in the gap beyond it. Where the dopant splits degenerate states, an edge or valley is the mean of those that fold onto one k-point of the cell. Changes are from the same cell with no dopant, and an edge's own shift is against the mean potential at the cores of the host's atoms beyond the dopant's neighbours. A share on an atom is that of the weight within all the atoms' spheres. Carriers count as free where over half of their orbital (or 35%, if that gives a whole number of them) lies on the host's few states nearest the edge, or nearly all on its nearest dozen, and the edge itself holds some. Two filled orbitals that share one such state evenly count as one. The plane waves reach 430 eV, with the PAW files Ga_d_GW, Ge_GW and Si_GW. The undoped host's Fermi surface for that many carriers comes from fine k-meshes of its primitive cell, in the same method, at 0 K, and gives the rigid bands' values. The unfolded band's shift and slope at 4 pairs of k-points then give the values with the dopant, and those with the same carriers in a uniform background in its place. Those points lie away from the array's Bragg planes, on HSE06's surface for the nearest of 0.5, 1, 2 or 3 carriers in the cell. An ordered array also slows an orbital just by mixing in the host's states that it folds nearby, as a random alloy wouldn't. So the slope is divided by that which the same mixture of up to 14 of the nearest would have in the rigid bands. The Fermi level and the edges keep the array's repulsion between those states, except among nearly level ones, whose mean is taken. The optical mass is ne²/ε₀ωp², with ωp unscreened, so a measured plasma edge lies lower by about √ε∞. It has no enhancement by phonons. None of these functionals has the carriers' dynamical screening, which narrows a real doped crystal's gap, and only the hybrid has part of their exchange. The array folds host states near the valence edge onto each other, and the dopant's self-consistent potential mixes them. The scattering potential is the root-mean-square matrix element between those that first become nearly level, about 0.43 eV from the edge and 0.65 Å⁻¹ apart, times the cell's volume. Where a second band is nearly level at the same wavevector, the mean includes the element with it too, which may be zero by symmetry. In the Born approximation the rate of scattering between them goes as its square. It isn't a mobility, and says nothing of scattering between other states. It's left out where the dopant mixes them strongly with further levels.", "known_error": "The masses missed our check against measured plasma energies: for 10 pairs of host and dopant, HSE06's median error was 32%, and the meta-GGAs' 19 to 34%. In HSE06, Mo in In₂O₃ got no mass, and counts as a miss. P in Ge was within 1%, Sn in In₂O₃ about 10% too light, C in GaAs 45% too heavy, and Nb in SrTiO₃ 65% too light. Two labs' masses for Al in ZnO themselves differ by a factor of 1.8. The rise of the absorption edge, or of the Fermi level over the valence edge, missed our check: for 10 donors in oxides and GaN, HSE06's was always above the measured one, by a median of 0.24 eV, or 82%, and the meta-GGAs' by 0.23 to 0.29 eV. It had the right order in 39 of the 41 pairs of one lab's samples that differ by over 0.05 eV. The gap's narrowing by carriers missed our check: for Si in β-Ga₂O₃ and Zn in GaAs, HSE06 gave only about 12% of that inferred from measurements, and the meta-GGAs about 5%. In our tests on F in ZnO and Al in Si, a cutoff of 620 eV with finer grids moved the meta-GGAs' change of gap, Fermi level and mass by at most 1%. For Al in 54 atoms of Si, a finer k-mesh moved HSE06's by 3%, 1% and under 1%. The array's shape matters. For 147 dopants in two shapes of cell, scaled to one concentration, r²SCAN's change of gap differed by a median of 0.012 eV (28% of it), and for one in ten by over 0.04 eV, or more than its own size. Between two shapes of cell, for 120 donors and acceptors in r²SCAN, the dopant's effect on the Fermi level differed by a median of 0.006 eV (2% of its depth), and for one in ten by over 0.04 eV (9%). Its effect on the mass differed by under 4% of the mass for nine in ten.", "HSE06, a screened hybrid": {"k_mesh": "2×2×2, through Γ", "spin": "It was run without spin.", "outcome": "Each dopant gives 1 free hole to the host's valence band, or 8.7×10²⁰ cm⁻³.", "undoped_gap_eV": 1.1, "gap_change_eV": -0.098, "conduction_edge": {"shift_eV": 0.064, "weight_kept_percent": 99, "on_the_dopant_percent": 1.3}, "valence_edge": {"shift_eV": 0.162, "weight_kept_percent": 95, "on_the_dopant_percent": 4.8}, "next_valleys": [{"band": "conduction", "at": "L", "from_the_edge_when_undoped_eV": 0.43, "change_eV": 0.008}], "free_holes": {"with_the_dopant": {"fermi_level_below_the_valence_edge_eV": 0.333, "fermi_level_below_the_conduction_edge_eV": 1.335, "optical_mass_in_electron_masses": 0.321, "unscreened_plasma_energy_eV": 1.93}, "undoped_in_a_uniform_background": {"gap_change_eV": -0.012, "fermi_level_below_the_valence_edge_eV": 0.334, "optical_mass_in_electron_masses": 0.321, "unscreened_plasma_energy_eV": 1.93}, "undoped_with_rigid_bands": {"fermi_level_below_the_valence_edge_eV": 0.323, "optical_mass_in_electron_masses": 0.324, "unscreened_plasma_energy_eV": 1.92, "states_at_the_fermi_level_per_eV_cm3": 4.3e+21}}, "band_at_the_fermi_surface": {"slope_over_the_undoped_band's": 1.01, "at_each_pair_of_k_points": [1.02, 1.01, 1.01, 1.01], "with_only_the_seven_nearest_put_down_to_the_array": 1.0, "with_the_array's_own_slowing": 0.97, "weight_kept_percent": 94, "on_the_dopant_percent": 5.1, "mostly_in_its_shell": "p", "on_the_replaced_atom_when_undoped_percent": 2.2}, "scattering_potential_for_holes_eV_ang3": 42.0}, "r²SCAN, a meta-GGA": {"k_mesh": "6×6×6, through Γ", "spin": "It was run without spin.", "outcome": "Each dopant gives 1 free hole to the host's valence band, or 8.7×10²⁰ cm⁻³.", "undoped_gap_eV": 0.774, "gap_change_eV": -0.064, "conduction_edge": {"shift_eV": 0.065, "weight_kept_percent": 99, "on_the_dopant_percent": 1.3}, "valence_edge": {"shift_eV": 0.13, "weight_kept_percent": 95, "on_the_dopant_percent": 5.0}, "next_valleys": [{"band": "conduction", "at": "L", "from_the_edge_when_undoped_eV": 0.421, "change_eV": 0.006}], "free_holes": {"with_the_dopant": {"fermi_level_below_the_valence_edge_eV": 0.327, "fermi_level_below_the_conduction_edge_eV": 1.036, "optical_mass_in_electron_masses": 0.32, "unscreened_plasma_energy_eV": 1.93}, "undoped_in_a_uniform_background": {"gap_change_eV": 0.019, "fermi_level_below_the_valence_edge_eV": 0.328, "optical_mass_in_electron_masses": 0.321, "unscreened_plasma_energy_eV": 1.93}, "undoped_with_rigid_bands": {"fermi_level_below_the_valence_edge_eV": 0.328, "optical_mass_in_electron_masses": 0.32, "unscreened_plasma_energy_eV": 1.93, "states_at_the_fermi_level_per_eV_cm3": 4.3e+21}, "rigid_bands'_change_with_spin_orbit_coupling": {"fermi_level's_depth_eV": 0.055, "optical_mass_percent": 8}}, "band_at_the_fermi_surface": {"slope_over_the_undoped_band's": 1.0, "at_each_pair_of_k_points": [1.0, 1.0, 1.0, 1.0], "with_only_the_seven_nearest_put_down_to_the_array": 0.99, "with_the_array's_own_slowing": 0.96, "weight_kept_percent": 94, "on_the_dopant_percent": 5.3, "mostly_in_its_shell": "p", "on_the_replaced_atom_when_undoped_percent": 2.2}, "scattering_potential_for_holes_eV_ang3": 41.0}, "TASK, a meta-GGA made for band gaps": {"k_mesh": "6×6×6, through Γ", "spin": "It was run without spin.", "outcome": "Each dopant gives 1 free hole to the host's valence band, or 8.7×10²⁰ cm⁻³.", "undoped_gap_eV": 1.106, "gap_change_eV": -0.074, "conduction_edge": {"shift_eV": 0.07, "weight_kept_percent": 99, "on_the_dopant_percent": 1.2}, "valence_edge": {"shift_eV": 0.144, "weight_kept_percent": 95, "on_the_dopant_percent": 4.9}, "next_valleys": [{"band": "conduction", "at": "L", "from_the_edge_when_undoped_eV": 0.541, "change_eV": 0.006}], "free_holes": {"with_the_dopant": {"fermi_level_below_the_valence_edge_eV": 0.363, "fermi_level_below_the_conduction_edge_eV": 1.394, "optical_mass_in_electron_masses": 0.297, "unscreened_plasma_energy_eV": 2.01}, "undoped_in_a_uniform_background": {"gap_change_eV": 0.021, "fermi_level_below_the_valence_edge_eV": 0.364, "optical_mass_in_electron_masses": 0.297, "unscreened_plasma_energy_eV": 2.01}, "undoped_with_rigid_bands": {"fermi_level_below_the_valence_edge_eV": 0.364, "optical_mass_in_electron_masses": 0.297, "unscreened_plasma_energy_eV": 2.01, "states_at_the_fermi_level_per_eV_cm3": 3.9e+21}}, "band_at_the_fermi_surface": {"slope_over_the_undoped_band's": 1.0, "at_each_pair_of_k_points": [0.99, 1.0, 1.0, 1.0], "with_only_the_seven_nearest_put_down_to_the_array": 0.99, "with_the_array's_own_slowing": 0.96, "weight_kept_percent": 94, "on_the_dopant_percent": 5.3, "mostly_in_its_shell": "p", "on_the_replaced_atom_when_undoped_percent": 2.2}, "scattering_potential_for_holes_eV_ang3": 41.0}, "LAK, a meta-GGA made for gaps and bonding": {"k_mesh": "6×6×6, through Γ", "spin": "It was run without spin.", "outcome": "Each dopant gives 1 free hole to the host's valence band, or 8.7×10²⁰ cm⁻³.", "undoped_gap_eV": 1.111, "gap_change_eV": -0.069, "conduction_edge": {"shift_eV": 0.068, "weight_kept_percent": 99, "on_the_dopant_percent": 1.2}, "valence_edge": {"shift_eV": 0.137, "weight_kept_percent": 95, "on_the_dopant_percent": 5.1}, "next_valleys": [{"band": "conduction", "at": "L", "from_the_edge_when_undoped_eV": 0.451, "change_eV": 0.005}], "free_holes": {"with_the_dopant": {"fermi_level_below_the_valence_edge_eV": 0.318, "fermi_level_below_the_conduction_edge_eV": 1.361, "optical_mass_in_electron_masses": 0.338, "unscreened_plasma_energy_eV": 1.88}, "undoped_in_a_uniform_background": {"gap_change_eV": 0.018, "fermi_level_below_the_valence_edge_eV": 0.32, "optical_mass_in_electron_masses": 0.338, "unscreened_plasma_energy_eV": 1.88}, "undoped_with_rigid_bands": {"fermi_level_below_the_valence_edge_eV": 0.321, "optical_mass_in_electron_masses": 0.337, "unscreened_plasma_energy_eV": 1.88, "states_at_the_fermi_level_per_eV_cm3": 4.4e+21}}, "band_at_the_fermi_surface": {"slope_over_the_undoped_band's": 1.0, "at_each_pair_of_k_points": [0.99, 1.0, 1.0, 1.0], "with_only_the_seven_nearest_put_down_to_the_array": 0.99, "with_the_array's_own_slowing": 0.95, "weight_kept_percent": 93, "on_the_dopant_percent": 5.5, "mostly_in_its_shell": "p", "on_the_replaced_atom_when_undoped_percent": 2.2}, "scattering_potential_for_holes_eV_ang3": 41.0}, "agreement": "The methods agree on the number of free carriers. At the undoped lattice the gap narrows in HSE06, r²SCAN, TASK and LAK. Against the rigid bands', the optical mass changes by no more than 8% in HSE06, r²SCAN, TASK and LAK."}, "run_times": ["PBEsol relaxation of a doped cell in VASP, 6 runs (64 atoms): 216 to 365 s each on 8 vCPUs (AMD EPYC, Intel Xeon).", "r²SCAN relaxation of a doped cell in VASP, 2 runs (54 to 64 atoms): 342 to 905 s each on 16 vCPUs (AMD EPYC).", "r²SCAN relaxation of a doped cell in VASP (64 atoms): 1,263 s on 32 vCPUs (Intel Xeon).", "r²SCAN bands of the doped cell in VASP (54 atoms): 503 s on 32 vCPUs (AMD EPYC).", "r²SCAN stress of the doped cell in VASP (54 atoms): 850 s on 16 vCPUs (AMD EPYC).", "r²SCAN stress of the undoped cell in VASP (54 atoms): 840 s on 16 vCPUs (AMD EPYC).", "r²SCAN bands of the undoped cell in VASP (54 atoms): 616 s on 32 vCPUs (AMD EPYC).", "r²SCAN bands of the undoped cell with carriers in a uniform background in VASP (54 atoms): 399 s on 32 vCPUs (Intel Xeon).", "TASK bands of the doped cell in VASP (54 atoms): 585 s on 32 vCPUs (AMD EPYC).", "TASK bands of the undoped cell in VASP (54 atoms): 474 s on 32 vCPUs (AMD EPYC).", "TASK bands of the undoped cell with carriers in a uniform background in VASP (54 atoms): 613 s on 32 vCPUs (AMD EPYC).", "LAK bands of the doped cell in VASP (54 atoms): 598 s on 32 vCPUs (AMD EPYC).", "LAK bands of the undoped cell in VASP (54 atoms): 454 s on 32 vCPUs (AMD EPYC).", "LAK bands of the undoped cell with carriers in a uniform background in VASP (54 atoms): 476 s on 32 vCPUs (AMD EPYC).", "HSE06 bands of the doped cell in VASP (54 atoms): 1,820 s on 32 vCPUs (AMD EPYC).", "HSE06 bands of the undoped cell in VASP (54 atoms): 1,219 s on 32 vCPUs (Intel Xeon).", "HSE06 bands of the undoped cell with carriers in a uniform background in VASP (54 atoms): 1,412 s on 32 vCPUs (Intel Xeon)."]}